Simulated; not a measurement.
{"title": "Ag dissolved in Ta", "series": ["Ag in elemental metals, between the sites", "Ag in elemental metals, on the host's site", "Guests in Ta, between the sites", "Guests in Ta, on the host's site"], "method": "Plane-wave PAW DFT in our DFT code, in a neutral periodic cell of the ideal crystal, of fixed size, at 0 K, with no zero-point energy or spin–orbit coupling. The learned potential PET-OMat-S 1.0 proposed starting structures, and gives none of the values. r²SCAN relaxed them with quicker settings: a 2×2×2 k-mesh, a smearing of 0.2 eV, coarser grids, larger cores for a host's late metals, and plane waves that fade out around 390 eV. r²SCAN's energies are single points at those structures, on a 5×5×5 mesh (interpolated from a coarser one) with that cutoff at 450 eV and a search for lower electronic and magnetic states, and are extrapolated from a smearing of 0.1 eV to none. PBEsol, RPBE and optB86b-vdW gave single points on the coarse mesh, with spin only where r²SCAN has moments and with those structures stretched to each one's own lattice, and take r²SCAN's correction for the mesh. Tantalum has 13 valence electrons.", "definitions": "A solution energy is that of putting one guest atom in the crystal, and is positive where that costs energy. The guest comes from face-centred cubic Ag. A removed host atom joins the host. A relaxation volume is by how much the defect would swell a free crystal, from the cell's pressure. The strain energy is roughly what that swelling would take off the solution energy, and hasn't been taken off. A route's highest saddle includes the making of any vacancy, and so is its activation energy in equilibrium, along its easiest direction. Routes and sites that aren't listed aren't compared, and may be lower.", "known_errors": "These solution energies haven't been checked against measurements. Fast diffusers' activation energies in Ti and Zr were on average 24% off the measured ones. That misses our mark for the values. In metals, solutes' activation energies by vacancies were on average 6% off the measured ones, and their differences 74%. That misses our mark for the differences. In tests, a final mesh 1.6 times as dense moved 9 solution energies by 0.03 eV on average (0.9% of their size, and 0.06 eV at most). Cells of twice the size moved 15 solution energies by 0.05 eV on average (1.4% of their size, and 0.19 eV at most). VASP in our DFT code's place moved 9 solution energies by 0.01 eV on average (0.3% of their size, and 0.03 eV at most).", "host": {"name": "Ta", "structure": "body-centred cubic", "space_group": "Im-3m (229)", "r²SCAN lattice constants, Å": [3.305, 3.305, 3.305], "r²SCAN bulk modulus, GPa": 201, "supercell": "108 sites, at least 14.02 Å from their images"}, "sites": {"on the Ta site": {"solution energy, eV": {"r²SCAN": 0.75, "PBEsol": 0.7, "RPBE": 0.76, "optB86b-vdW": 0.75}, "agreement": "r²SCAN, PBEsol, RPBE and optB86b-vdW put it from 0.70 to 0.76 eV, a spread of 8% of r²SCAN's value.", "in r²SCAN": {"guest's nearest atoms' distances, Å": {"Ta": [2.91, 2.91, 2.91, 2.91, 2.91, 2.91, 2.91, 2.91, 3.32, 3.32, 3.32, 3.32, 3.32, 3.32]}, "guest's Bader charge, e": -1.04, "guest's Bader volume, Å³": 20.0, "guest's moment, μB": 0.0, "relaxation volume, Å³": -1.4, "those distances in the perfect crystal, Å": {"Ta": [2.86, 2.86, 2.86, 2.86, 2.86, 2.86, 2.86, 2.86, 3.31, 3.31, 3.31, 3.31, 3.31, 3.31]}, "guest's distance from the site, Å": 0.0, "largest move of a host atom, Å": 0.05, "strain energy of the fixed cell, eV": 0.0, "atoms around the guest (x y z from it, Å)": "Ta -1.68 1.68 -1.68; Ta -1.68 1.68 1.68; Ta 1.68 1.68 1.68; Ta 1.68 1.68 -1.68; Ta 1.68 -1.68 1.68; Ta -1.68 -1.68 1.68; Ta 1.68 -1.68 -1.68; Ta -1.68 -1.68 -1.68; Ta -3.32 0.00 0.00; Ta 3.32 0.00 0.00; Ta 0.00 0.00 3.32; Ta 0.00 -3.32 0.00; Ta 0.00 3.32 0.00; Ta 0.00 0.00 -3.32"}}, "added, as an interstitial": {"solution energy, eV": {"r²SCAN": 5.24, "PBEsol": 5.48, "RPBE": 5.22, "optB86b-vdW": 5.43}, "agreement": "r²SCAN, PBEsol, RPBE and optB86b-vdW put it from 5.22 to 5.48 eV, a spread of 5% of r²SCAN's value.", "in r²SCAN": {"form": "The guest lies off the sites, 1.27 Å from the nearest. Empty or shared site: Ta (1.3 Å from the guest). An atom of Ta lies off the sites, 2.38 Å from the guest.", "guest's nearest atoms' distances, Å": {"Ta": [2.38, 2.5, 2.5, 2.72, 2.72]}, "guest's Bader charge, e": -1.23, "guest's Bader volume, Å³": 18.7, "guest's moment, μB": 0.0, "relaxation volume, Å³": 25.9, "atoms around the guest (x y z from it, Å)": "Ta 1.66 0.00 -1.70; Ta -0.99 -2.07 0.99; Ta -0.99 2.07 0.98; Ta 0.88 0.00 2.57; Ta -2.56 0.00 -0.91; Ta 2.54 -1.62 0.73; Ta 2.54 1.63 0.73; Ta -0.74 -1.62 -2.56; Ta -0.74 1.63 -2.56; Ta -2.43 0.00 2.42", "strain energy of the fixed cell, eV": 0.22}}}, "compared": {"lowest of these sites": {"r²SCAN": "Ta site", "PBEsol": "Ta site", "RPBE": "Ta site", "optB86b-vdW": "Ta site"}, "each route's highest saddle over the guest on its lowest site, eV": {"as an interstitial": {"r²SCAN": 4.6, "PBEsol": 4.89, "RPBE": 4.56, "optB86b-vdW": 4.79}, "by vacancies": {"r²SCAN": 4.04, "PBEsol": 4.0, "RPBE": 3.64, "optB86b-vdW": 3.87}}, "lowest of these routes": {"r²SCAN": "by vacancies", "PBEsol": "by vacancies", "RPBE": "by vacancies", "optB86b-vdW": "by vacancies"}}, "run_times": ["r²SCAN relaxation of the perfect supercell, in our DFT code (108 atoms): 93 s on 16 vCPUs (AMD EPYC).", "r²SCAN single points at the full cutoff, on the fine mesh with a search for lower electronic states, and on the coarse mesh, in our DFT code, 4 runs (108 to 109 atoms): 744 to 2,713 s each on 16 vCPUs (AMD EPYC, Intel Xeon).", "single points in PBEsol, RPBE, optB86b-vdW, in our DFT code, 3 runs (108 to 109 atoms): 172 to 1,022 s each on 8 vCPUs (AMD EPYC, Intel Xeon).", "relaxations of a reference crystal or molecule in each functional, in our DFT code, 4 runs (1 to 4 atoms): 5 to 11 s each on 8 vCPUs (AMD EPYC).", "a search for single sites' forms with the learned potential PET-OMat-S 1.0, which only proposes structures (108 atoms): 56 s on 4 vCPUs (AMD EPYC).", "r²SCAN relaxations of one site, in our DFT code (108 atoms): 176 s on 8 vCPUs (AMD EPYC).", "a search for forms and paths with the learned potential PET-OMat-S 1.0, which only proposes structures (109 atoms): 385 s on 8 vCPUs (AMD EPYC).", "a stretch of the search for the lowest path, which is many r²SCAN relaxations and elastic bands, in our DFT code, 2 runs (109 atoms): 1,883 to 2,709 s each on 16 vCPUs (AMD EPYC)."]}